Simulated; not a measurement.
{"material": "amorphous Al₆₄Mg₃₆ oxide", "family": "silicate glasses and oxynitrides", "design": {"base": "Al", "second": "Mg", "second_percent": 36, "third": null, "third_percent": 0, "fourth": null, "fourth_percent": 0, "nitrogen": 0}, "nominal_atomic_percent": {"Al": 27.59, "Mg": 15.52, "O": 56.9}, "method": "One cell of this glass, which learned potentials quenched from the melt and DFT then relaxed. One cell's values scatter about the glass's. Springs kept the hot anions from pairing. So fast a quench leaves more disorder than a real glass has, and the composition may really crystallise or unmix. VASP then calculated the cells in r²SCAN+rVV10 at one k-point, without spin. A cell counts as relaxed if no force is over 0.15 eV/Å. A learned potential proposes how the ions follow a strain or a field, and directions in which it slides are pinned. That can leave one cell's modulus a fifth too high. The moduli are Voigt's averages, an upper bound. Neighbours are counted within 1.32 times the cation's usual distance to its three nearest anions, and their means are over the cations. The mean bond length averages each kind of bond's median. The formation energy is from the elements' crystals and molecules, whose runs had their own cutoff and k-meshes, with no correction. The electrons' responses are plain r²SCAN's. The spectrum is of independent electrons on a finer mesh, with the empty bands raised by HSE06's shift. Tauc's line is fitted where α is 30,000 to 200,000 per cm, and no gap is given where it ends well below the cells' lowest transitions. The index is at 633 nm, from ε∞ in a finite field, with that spectrum's dispersion.", "check_against_measurements": {"summary": "Against measurements on dense films and bulk glasses of oxides and oxynitrides, this method's mean error, and its root-mean-square error in a change, were: density 1% low and 5% (45 cases); Young's modulus 18% low and 21% (29 cases); index 1% high and 3% (34 cases); dielectric constant κ 3% low and 37% (76 cases); Tauc gap 13% low and 23% (31 cases, and 1 with no value). Over amorphous materials of all sorts, they were 1% high and 2% for 50 bond lengths, and 1% high and 13% for 53 coordination numbers. No formation energy or thermal conductivity was compared.", "properties": {"density": {"bar": "met", "least_change_taken_as_resolved": "12%"}, "Young's modulus": {"bar": "missed, with an error in a change of 21% (23% among films), against a bar of 11% and 64% for predicting no change", "least_change_taken_as_resolved": "26%"}, "refractive index": {"bar": "missed, with an error in a change of 4.1% among films, against a bar of 3.5% and 19% for predicting no change", "least_change_taken_as_resolved": "7%"}, "dielectric constant κ": {"bar": "missed, with an error in a change of 37% (45% among films), against a bar of 15% and 90% for predicting no change", "least_change_taken_as_resolved": "57%"}, "Tauc gap": {"bar": "missed, with an error in a change of 23%, against a bar of 9% and 39% for predicting no change", "least_change_taken_as_resolved": "26%"}, "mean bond length": {"bar": "missed, with an error in a change of 2.7% among films, against a bar of 2% and 22% for predicting no change", "least_change_taken_as_resolved": "4%"}, "mean coordination number": {"bar": "missed, with an error in a change of 13% (15% among films), against a bar of 10% and 69% for predicting no change", "least_change_taken_as_resolved": "17%"}}}, "atoms_in_the_cell": {"Al": 28, "Mg": 16, "O": 58}, "density_g_per_cm3": 2.988, "youngs_modulus_gpa": 131.497, "mean_coordination": 4.614, "mean_bond_length_angstrom": 1.896, "formation_energy_ev_per_atom": -3.101, "static_dielectric_constant": 10.117, "refractive_index": 1.658, "tauc_gap_ev": 4.909, "bulk_modulus_gpa": 94.729, "shear_modulus_gpa": 51.826, "electronic_dielectric_constant": 2.704, "hse06_gap_between_levels_at_gamma_ev": 5.253, "failures": [], "structure_from_the_learned_potential": {"cubic_cell_side_angstrom": 10.494, "positions_angstrom": {"Al": [[5.861, 1.507, 7.857], [2.625, 9.855, 5.001], [3.875, 5.853, 1.07], [8.757, 9.702, 8.272], [7.318, 4.331, 9.482], [7.537, 0.173, 5.838], [9.642, 1.181, 2.446], [0.365, 7.942, 9.598], [2.066, 4.638, 5.5], [6.506, 5.982, 4.87], [2.703, 8.337, 0.292], [9.407, 5.237, 5.675], [4.698, 4.499, 3.732], [10.46, 2.609, 5.514], [2.281, 7.241, 5.65], [6.097, 8.186, 1.857], [5.222, 3.833, 6.786], [5.23, 8.407, 6.509], [8.794, 2.47, 7.618], [7.664, 7.031, 7.522], [8.881, 7.018, 3.389], [1.413, 4.851, 10.007], [9.569, 6.204, 0.619], [1.202, 0.33, 0.341], [4.514, 4.051, 9.332], [8.642, 9.359, 0.655], [9.979, 8.367, 6.058], [3.223, 1.927, 5.589]], "Mg": [[1.989, 2.742, 0.829], [0.471, 8.701, 2.687], [6.951, 2.214, 3.004], [1.284, 5.486, 2.746], [6.728, 5.419, 1.599], [1.384, 1.972, 7.965], [5.534, 0.011, 4.185], [6.89, 0.858, 0.43], [4.909, 3.048, 1.348], [3.79, 0.743, 10.069], [3.372, 6.531, 8.268], [3.672, 7.623, 3.398], [3.845, 10.45, 2.258], [9.551, 3.086, 0.387], [5.7, 8.969, 9.492], [1.752, 9.584, 7.799]], "O": [[8.263, 1.977, 1.624], [6.874, 9.321, 0.751], [5.337, 6.814, 1.018], [4.648, 8.033, 8.082], [4.659, 2.107, 6.663], [0.368, 4.629, 4.812], [2.607, 0.931, 1.223], [5.082, 9.011, 3.011], [3.521, 3.706, 4.828], [1.127, 3.31, 9.338], [9.263, 7.857, 0.042], [5.129, 6.238, 3.805], [2.427, 0.432, 6.425], [8.818, 9.653, 6.417], [0.913, 4.386, 1.173], [1.269, 8.621, 6.014], [3.652, 4.47, 2.161], [5.816, 4.379, 0.049], [1.054, 9.055, 0.59], [10.347, 8.884, 8.205], [3.722, 8.331, 5.478], [8.509, 3.034, 9.223], [9.477, 9.922, 2.112], [7.268, 0.868, 4.303], [2.22, 9.17, 3.421], [7.475, 7.224, 2.418], [5.996, 4.403, 5.385], [5.614, 0.536, 9.257], [6.515, 7.211, 6.114], [2.344, 6.211, 4.244], [0.3, 6.162, 9.795], [7.382, 5.61, 8.365], [2.123, 5.942, 6.774], [7.426, 8.541, 8.384], [9.29, 6.77, 6.652], [8.722, 0.049, 9.821], [10.186, 6.616, 2.251], [2.146, 7.932, 9.13], [7.499, 1.29, 7.225], [3.686, 0.728, 4.287], [6.04, 3.24, 8.334], [2.708, 7.078, 1.562], [9.055, 3.652, 6.309], [1.706, 2.92, 6.151], [4.219, 4.818, 7.767], [3.18, 5.354, 9.988], [0.223, 1.61, 1.033], [4.074, 9.359, 0.318], [5.497, 1.264, 1.876], [8.378, 4.938, 0.527], [1.886, 0.474, 9.202], [6.091, 3.907, 2.774], [3.779, 2.721, 10.194], [5.916, 9.953, 6.076], [10.184, 1.574, 7.068], [10.187, 1.782, 4.001], [8.23, 5.738, 4.429], [9.804, 8.14, 4.312]]}}, "structure_relaxed_by_dft": {"cubic_cell_side_angstrom": 10.482, "positions_angstrom": {"Al": [[5.846, 1.487, 7.85], [2.625, 9.841, 5.008], [3.918, 5.846, 1.027], [8.735, 9.706, 8.253], [7.3, 4.328, 9.48], [7.529, 0.182, 5.837], [9.629, 1.187, 2.454], [0.353, 7.924, 9.566], [2.058, 4.62, 5.478], [6.498, 5.99, 4.851], [2.69, 8.322, 0.286], [9.376, 5.219, 5.711], [4.679, 4.505, 3.726], [10.447, 2.634, 5.516], [2.265, 7.231, 5.628], [6.113, 8.183, 1.868], [5.259, 3.831, 6.797], [5.22, 8.405, 6.502], [8.788, 2.455, 7.638], [7.64, 7.027, 7.523], [8.903, 6.982, 3.395], [1.405, 4.835, 9.952], [9.565, 6.198, 0.615], [1.189, 0.32, 0.349], [4.498, 4.038, 9.317], [8.639, 9.352, 0.65], [9.972, 8.356, 6.075], [3.223, 1.932, 5.58]], "Mg": [[1.973, 2.732, 0.807], [0.463, 8.7, 2.708], [6.943, 2.229, 3.002], [1.421, 5.569, 2.597], [6.727, 5.419, 1.603], [1.392, 1.941, 7.945], [5.532, 0.033, 4.171], [6.88, 0.862, 0.433], [4.885, 3.043, 1.354], [3.782, 0.733, 10.075], [3.368, 6.523, 8.237], [3.681, 7.623, 3.396], [3.827, 10.433, 2.267], [9.537, 3.091, 0.404], [5.692, 8.949, 9.495], [1.764, 9.564, 7.795]], "O": [[8.252, 1.985, 1.629], [6.874, 9.321, 0.76], [5.359, 6.834, 0.991], [4.637, 8.032, 8.079], [4.671, 2.118, 6.643], [0.34, 4.574, 4.889], [2.595, 0.927, 1.227], [5.09, 9.006, 3.013], [3.487, 3.687, 4.773], [1.136, 3.287, 9.3], [9.252, 7.847, 0.036], [5.122, 6.245, 3.781], [2.449, 0.428, 6.436], [8.795, 9.632, 6.401], [0.898, 4.382, 1.136], [1.275, 8.62, 6.011], [3.638, 4.495, 2.142], [5.786, 4.396, 0.057], [1.047, 9.033, 0.592], [10.328, 8.879, 8.177], [3.718, 8.313, 5.468], [8.492, 3.03, 9.24], [9.466, 9.917, 2.11], [7.259, 0.895, 4.309], [2.228, 9.152, 3.417], [7.486, 7.215, 2.435], [5.957, 4.418, 5.364], [5.592, 0.52, 9.253], [6.501, 7.209, 6.107], [2.325, 6.2, 4.222], [0.292, 6.148, 9.763], [7.337, 5.596, 8.346], [2.127, 5.93, 6.751], [7.411, 8.536, 8.386], [9.268, 6.762, 6.669], [8.716, 0.056, 9.808], [10.203, 6.613, 2.239], [2.137, 7.915, 9.113], [7.498, 1.26, 7.255], [3.679, 0.725, 4.282], [6.036, 3.217, 8.351], [2.716, 7.045, 1.547], [8.993, 3.637, 6.335], [1.722, 2.902, 6.158], [4.23, 4.813, 7.755], [3.172, 5.348, 9.958], [0.217, 1.61, 1.035], [4.065, 9.342, 0.334], [5.484, 1.264, 1.883], [8.36, 4.942, 0.529], [1.879, 0.457, 9.199], [6.068, 3.911, 2.763], [3.775, 2.709, 10.188], [5.904, 9.952, 6.067], [10.174, 1.572, 7.059], [10.186, 1.783, 4.004], [8.225, 5.717, 4.438], [9.816, 8.107, 4.326]]}}, "run_times": ["melt and quench on the learned potential PET-MAD-S 1.6 (with VASP's single points, to correct its pressure), 6 runs (100 to 102 atoms): 5,595 to 12,747 s each on 4 vCPUs (AMD EPYC, Intel Xeon).", "r²SCAN+rVV10 relaxation in VASP, 6 runs (100 to 102 atoms): 162 to 537 s each on 16 vCPUs (AMD EPYC, Intel Xeon).", "r²SCAN response to a field in VASP, 4 runs (100 to 102 atoms): 729 to 1,012 s each on 16 vCPUs (AMD EPYC).", "r²SCAN+rVV10 force constants in VASP, 4 runs (100 to 102 atoms): 586 to 1,069 s each on 16 vCPUs (AMD EPYC).", "r²SCAN+rVV10 elastic constants in VASP, 6 runs (100 to 102 atoms): 600 to 1,106 s each on 16 vCPUs (AMD EPYC).", "HSE06 levels in VASP, 4 runs (100 to 102 atoms): 93 to 150 s each on 16 vCPUs (AMD EPYC, Intel Xeon).", "r²SCAN optical spectrum in VASP, 4 runs (100 to 102 atoms): 496 to 605 s each on 16 vCPUs (AMD EPYC)."]}